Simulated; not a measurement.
{"formula": "La2IrAu", "space_group": "P2_1/m", "property": "optical response and colour of a metal", "method": {"name": "r²SCAN", "program": "dft", "known_error": "In our tests on 21 metals, its reflectance near 633 nm missed the measured one by 4 percentage points in the median, but by 19 to 28 in copper, TiN and AuAl₂, and in an earlier test by 38 in VN."}, "notes": ["The spectrum is that of independent particles, without local fields or spin–orbit coupling. The free electrons' damping isn't calculated, but taken as 0.1 eV. The transitions between bands are smeared by 0.1 eV, and their lifetimes, which would smooth peaks and dips, are left out.", "A reflectance is a flat surface's at normal incidence, and the colour is that of its mirror reflection in daylight. They and ε are means over polarisations. The film is free-standing and has that mean ε, and the sunlight is AM1.5G. The sphere is far smaller than the wavelength, and a value for a range is a mean over photon energy.", "r²SCAN puts the filled d bands of Au too high, so any transitions from them begin too low, in a true metal by some tenths of an eV. r²SCAN misplaces the f levels of La, so the transitions from or to them are unreliable.", "The lowest plasmon is taken as the first energy at which ε₁ rises through zero with an ε₂ under 2, or under 5 if that zero is sharp. The strongest peak of energy loss can lie far higher. Over 8 eV ε₁ often grazes zero, so the plasmon can be many eV wide, and another zero could have counted. Its energy hasn't been tested against measurement."], "values": {"unscreened_plasma_energy_of_free_electrons_eV": 3.85, "least_unscreened_plasma_energy_over_polarisations_eV": 3.47, "polarisation_of_plasmon_and_onset": "in the direction in which the crystal conducts best", "lowest_plasmon_eV": 11.56, "interband_onset_eV": null, "reflectance_percent": {"450 nm": 51, "550 nm": 47, "633 nm": 46, "650 nm": 46}, "permittivity_at_633_nm": {"ε1": 7.0, "ε2": 17}, "interband_ε2": {"0.5 eV": 52, "0.75 eV": 25, "1 eV": 16, "1.25 eV": 12, "1.5 eV": 11, "2 eV": 17, "3 eV": 16, "5 eV": 8.8}, "colour_CIELAB": {"L*": 74, "a*": 0, "b*": -3, "C*": 3}, "sunlight_absorbed_by_an_opaque_piece_percent": 47, "daylight_through_a_10_nm_film_percent": 25, "width_of_hyperbolic_range_eV": 0.0, "absorption_of_a_small_sphere_in_water_um2_per_um3": {"400 to 700 nm": 13, "700 to 1350 nm": 8.6}, "mean_interband_ε2_from_800_to_2500_nm": 20}, "structure": {"cell": {"a": 6.307, "b": 4.293, "c": 8.227, "beta": 110.56}, "sites": [["La", "2e", 0.2202, 0.25, 0.4485], ["La", "2e", 0.2281, 0.25, 0.9144], ["Ir", "2e", 0.7, 0.25, 0.2929], ["Au", "2e", 0.6732, 0.25, 0.7917]], "relaxed_in": "r²SCAN", "starting_structure": "a calculated one from the Open Quantum Materials Database"}, "ground_state": {"method": "r²SCAN", "program": "dft", "energy_above_hull_meV_per_atom": 21, "magnetic_order": "none"}, "notes_on_the_results": {"notes": ["The free electrons' plasma energy is 3.85 eV (4.1 along a, 3.9 along b and 3.5 perpendicular to the ab plane). The plasmon is given for light polarised in the direction in which the crystal conducts best. That polarisation's ε₁ first rises through zero at 1.49 eV, but with an ε₂ of 11 that is too damped to count as a plasmon. The lowest zero that is sharp, or has little loss, is the plasmon at 11.56 eV.", "Up to 8 eV, the mean ε₂ of the transitions between bands has local peaks of 18 at 2.6 eV and 8.8 at 5.0 eV. For light polarised in the direction in which the crystal conducts best, the ε₂ of the transitions between bands is already over 1 at 0.3 eV, the lowest energy that is looked at, so no onset is given. A clear window, in which it stays under 1 just above the plasmon, is looked for only where the plasmon lies under 5 eV.", "At 633 nm, depending on the polarisation, the reflectance runs from 42 to 51%, a contrast of 9 points.", "Between 0.5 and 5 eV, a small sphere of it in water absorbs with its most prominent peak at 1.40 eV, where its cross-section for each volume is 11 μm² per μm³ and ε is −1.8 + 11i for the polarisation that absorbs most. By 5 eV that cross-section has risen further, to 56. The sphere's plasmon needs ε₁ near −3.5 and a small ε₂.", "From 2.67 eV to 3.45 eV, ε₁ is negative for one polarisation and positive for another, and that is the widest of several such stretches. But to count as hyperbolic it has to be larger in size than ε₂ in both, and no such range is 0.05 eV wide. Within that stretch it comes nearest at 3.05 eV, where ε is −2.8 + 19i along b and 2.5 + 17i at 10° from c.", "The remaining notes are on the crystal's structure and ground state.", "The crystal lies 21 meV per atom above another structure of this formula, one from our own calculations in space group C2/m."]}, "run_times": {"this_property": ["r²SCAN single point with independent-particle optics (8 atoms, 280 k-points, 140-point k-mesh for the optics, 176 bands, k·p interpolation between the k-points): 2.5 min on 4 vCPUs (Intel Xeon 6975P-C)."]}}